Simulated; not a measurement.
{"formula": "Sr2Ca(PO4)2", "space_group": "R-3m", "property": "surface energy and band edges", "of": {"face": "(1 0 -1 1)", "termination": "half a plane of Ca, with Sr at 0.92 Å beneath it as cut"}, "method": {"name": "r²SCAN on a slab, with HSE06 for the band edges that are marked so", "program": "dft", "known_error": "In our tests on ten faces, ionisation energies were on average 0.4 eV off in HSE06 and 0.8 in r²SCAN, and up to 1.1 and 1.7 too low (MgO), and seven faces' affinities 0.3 and 0.4 eV off on average, and up to 0.9 and 1.2; the surface energy is untested."}, "notes": ["The band edges are the crystal's own, and leave out the face's states in the gap.", "The cut leaves half of one plane on each side, and a face that ends in a whole plane can have very different values.", "The cut breaks 16.8 Sr–O (2.66 to 2.74 Å) and 8.4 Ca–O (2.50 Å) bonds per nm², besides 8.4 Ca–O (3.09 Å) contacts, for the two new faces together.", "The slab is bare and stoichiometric. A learned potential (PET-OMat) chose its cut and starting positions, from which r²SCAN relaxed it, with its middle held. A reconstruction may have been missed.", "The remaining notes are on the crystal's structure and ground state.", "The gap in r²SCAN is typically 20 to 30% too narrow, by our tests."], "caution": "Some of these results are doubtful; see the notes after them.", "values": {"surface_energy_J_per_m2": 0.75, "ionisation_energy_eV": 5.23, "electron_affinity_eV": -1.13, "ionisation_energy_hse06_eV": 6.02, "electron_affinity_hse06_eV": -1.38, "filled_surface_states_above_valence_top_eV": 0.31, "tensile_surface_stress_averaged_over_directions_N_per_m": 0.4, "outer_atoms_move_out_from_slab_middle_A": {"Ca": -0.69}}, "structure": {"cell": {"a": 5.348, "c": 19.52}, "sites": [["Sr", "6c", 0, 0, 0.2049], ["Ca", "3a", 0, 0, 0], ["P", "6c", 0, 0, 0.4037], ["O", "6c", 0, 0, 0.3258], ["O", "18h", 0.1576, 0.8424, 0.5696]], "relaxed_in": "r²SCAN", "starting_structure": "a calculated one, made by putting other elements into a structure from the Materials Project or the Crystallography Open Database and relaxing it with the learned potential PET-OMat", "slab": {"atoms": 130, "thickness_A": 22.5, "surface_cell": {"a": 7.2, "b": 10.44, "gamma": 108.0}}}, "ground_state": {"method": "r²SCAN", "program": "dft", "energy_above_hull_meV_per_atom": 14, "magnetic_order": "none"}, "notes_on_the_results": {"notes": ["The slab's lowest empty level lies 1.6 eV below the crystal's conduction band. It isn't counted as a state of the face, since it is bound by under 0.7 eV, if at all, and so probably spreads into the vacuum.", "The gap is wider than any in our tests, so the band edges may be off by more than in those."]}, "run_times": {"this_property": ["The learned potential PET-OMat, first guess at the structure, which DFT may not use (13 atoms): 8 s on 4 vCPUs (Intel Xeon).", "The learned potential PET-OMat, screening and relaxations of candidate slabs, 3 runs (at most 128 atoms): from 3.3 min (1 face) to 11 min (14 faces) on 16 vCPUs (AMD EPYC), summing to 18 min.", "r²SCAN relaxation in a fixed cell, 6 runs (cell with vacuum): from 11 s (26 atoms, 9 k-points, 5 steps) to 61 s (78 atoms, 6 k-points, 7 steps) on 16 vCPUs, summing to 3.9 min.", "r²SCAN single point, 5 runs: from 11 s (13 atoms, 4×4×4 k-mesh) to 55 s (26 atoms, 16 k-points, cell with vacuum) on 4 vCPUs (Intel Xeon), summing to 2.2 min.", "r²SCAN single point, 7 runs (cell with vacuum): from 11 s (52 atoms, 8 k-points) to 62 s (130 atoms, 6 k-points) on 16 vCPUs, summing to 3.6 min.", "r²SCAN single point with band energies, 3 runs (cell with vacuum): from 32 s (39 atoms, 16 k-points, bands at 38 k-points) to 2.8 min (78 atoms, 8 k-points, bands at 22 k-points) on 16 vCPUs, summing to 4.5 min.", "r²SCAN single point with band energies, 2 runs (13 atoms, bands at 1 k-point): 7 s (36 k-points) and 8 s (50 k-points) on 4 vCPUs (Intel Xeon).", "HSE06 single point with band energies (13 atoms, 36 k-points, bands at 2 k-points): 19 s on 16 vCPUs (Intel Xeon).", "HSE06 single point, 3 runs (cell with vacuum): from 35 s (26 atoms, 9 k-points) to 2.0 min (78 atoms, 4 k-points) on 16 vCPUs, summing to 3.3 min.", "Together these used 9.2 vCPU-hours.", "These runs were for 3 cuts of its faces together."]}}